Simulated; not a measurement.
{"material": "amorphous SiO₂/largely crystalline HfO₂ with an oxide layer of Hg, at 10.9×10¹⁴ cations/cm²", "family": "thinner and thicker dipole layers between amorphous silica and largely crystalline hafnia", "design": {"dopant": "Hg", "codopant": null, "share": 50, "cations": 12}, "added_cations_1e14_per_cm2": {"Hg": 10.88}, "method": "Learned potentials made this structure. NEP89 quenched the two films, and PET-MAD relaxed them, and then, with every mass set to 25 u, melted the middle of the stack at 5000 K, held it at 3200 K for 4.5 ps, cooled it to 1400 K in 9 ps and then to 100 K, and relaxed it. r²SCAN at 500 eV (PAW, Γ point, dipole correction) then relaxed it for up to 12 steps, towards 0.12 eV/Å. Atoms tagged 0 stayed where the potentials put them, and those tagged 2 moved as one body. The undoped stacks' and crystalline oxides' values were calculated beforehand in the DFT code, with the same PAW files. A threshold shift is the vacuum step of a blank, which is the same stack with a layer of HfO₂, less this stack's. The blank's layer has as many cations as this one. What HSE06 adds to the blank is taken from a blank with eight. No cell was tested for whether bonds still join the silica to the hafnia.", "check_against_measurements": "At this dose the method failed its check. With La, Al and Y, mean shifts from the blank were 0.37 V off, where predicting no shift gives 0.29, though the three came out in the measured order. From the stack with no layer, which wasn't the check's zero, they were 0.20 V off. The measured values were interpolated or scaled from other doses, and the other elements and quantities are unchecked at this one. No measured shift was compared for Hg.", "limits": "There is no silicon channel, gate metal or fixed charge, and the layer was put at the interface by hand. The potentials have no explicit long-range electrostatics. PET-MAD's energies favour large dipoles more than r²SCAN's do, so it probably exaggerates differences between layers. The slab's free faces can set its gap. The melt's height is fixed by an assumed volume for each oxide, which the added thickness mostly repeats.", "note": "This is one small glass. Its step scatters from glass to glass by 0.6 to 1.2 V, depending on the layer, so only the mean of many is a prediction. A state's shares are as the DFT code divides it among the atoms, and another division would give other shares.", "zero_of_the_shifts": "The blank only adds HfO₂ to HfO₂, which should shift nothing, yet its vacuum step lies 0.41 ± 0.05 V from that of the stack with no layer, for an unknown cause. So the zero of these shifts is unsure by about that much, and those from the blank were mostly more negative than the measured ones.", "r2SCAN": {"vacuum_step_hafnia_less_silica_eV": 0.003, "slab_gap_eV": 1.491, "highest_filled_state_shares": {"O": 0.85, "Si": 0.0, "Hf": 0.01, "Hg": 0.14}, "lowest_empty_state_shares": {"O": 0.48, "Si": 0.01, "Hf": 0.02, "Hg": 0.49}, "threshold_shift_V": -2.048, "largest_force_left_eV_per_angstrom": 0.232, "dopants": {"Hg": {"effective_coordination_number": 2.91, "oxygen_bond_angstrom": 2.187, "share_of_its_oxygens_on_Si": 0.35, "share_of_its_oxygens_on_Hf": 0.52}}, "Si_O_Si_bridges": 45, "oxygens_on_one_Si": 6, "O_O_bonds": 1}, "structure_from_the_learned_potentials": {"cell_angstrom": [10.5, 10.5, 30.0], "elements": "O O O O Si O O Si O O O Si O O Si O O Si O O O O O O O O O O Si O Si O Si O O Si O Si O O O O Si O Si O O Si O O Si Si Si O O Si O O O O O Si Si O Si Si O Si Si Si O O O O O O O O O O Hf Hf Hf Hf Hf O Hf O O Hf Hf O O O O O O O O Hf O O O Hf Hf O Hf O O Hf Hf O Hf O O Hf O O O O O O Hf O O Hf Hf Hf O O Hf Hf Hf O Hf O O O O O O O O O Hg O Hg Hg O Hg Hg O O O Hg O Hg O O Hg Hg Hg O Hg O O O Hg", "tags": "010000101011000010001100101101100111011101101010101010001111111000110110212121212221211122121222221122121221111222212111122112112111222211111221111111111111111111111111", "positions_angstrom": [[1.927, 1.31, 7.467], [6.965, 10.111, 11.869], [3.949, 4.829, 5.696], [0.362, 1.265, 5.346], [1.901, 1.433, 5.834], [4.692, 8.739, 5.212], [5.602, 7.055, 11.622], [2.369, 4.428, 5.826], [9.594, 2.353, 12.972], [0.579, 6.617, 7.27], [1.245, 8.908, 11.717], [6.097, 7.022, 10.103], [9.398, 4.539, 7.047], [5.057, 4.369, 7.897], [8.849, 8.543, 5.892], [2.846, 0.21, 5.32], [1.358, 1.126, 12.098], [0.757, 1.27, 8.584], [10.086, 7.746, 5.17], [2.122, 8.178, 5.691], [9.425, 9.862, 11.705], [9.874, 7.344, 12.575], [7.41, 8.107, 5.259], [7.438, 3.297, 8.272], [5.463, 3.304, 10.187], [5.612, 6.641, 6.505], [4.969, 7.861, 9.275], [3.223, 10.012, 10.923], [5.364, 5.053, 6.466], [2.798, 4.382, 10.1], [3.941, 3.405, 10.77], [6.166, 9.104, 7.33], [8.04, 3.655, 6.795], [0.867, 3.779, 11.74], [0.285, 5.093, 9.419], [8.68, 8.468, 9.036], [9.86, 1.13, 7.779], [0.697, 2.472, 12.725], [7.924, 4.084, 11.683], [0.738, 2.624, 9.437], [2.357, 2.89, 5.272], [8.276, 10.017, 9.353], [6.164, 0.668, 12.825], [6.804, 4.389, 5.985], [1.228, 3.971, 10.149], [1.598, 4.3, 7.281], [3.362, 1.965, 10.211], [5.981, 8.136, 6.022], [8.306, 1.633, 10.815], [1.528, 5.65, 5.071], [8.216, 2.582, 12.128], [9.491, 1.085, 6.192], [6.196, 4.089, 9.004], [8.904, 10.156, 5.74], [3.611, 9.394, 7.518], [0.962, 7.053, 5.752], [4.138, 3.738, 12.32], [10.0, 8.038, 9.905], [7.533, 7.714, 9.863], [0.963, 0.085, 9.664], [6.521, 5.556, 9.561], [8.198, 0.022, 10.882], [4.264, 0.657, 10.523], [8.875, 8.168, 7.466], [4.966, 9.235, 8.409], [0.256, 5.11, 7.785], [4.976, 1.128, 11.871], [10.225, 8.468, 11.462], [3.306, 9.262, 5.918], [1.665, 10.349, 11.109], [5.179, 0.063, 9.331], [8.444, 2.309, 5.972], [2.57, 6.551, 24.867], [2.505, 0.075, 21.354], [2.566, 1.302, 24.87], [6.526, 7.998, 20.648], [6.068, 8.991, 24.925], [1.282, 2.745, 14.21], [4.315, 1.341, 22.916], [6.064, 0.026, 21.334], [9.569, 5.18, 23.395], [4.318, 2.595, 24.5], [0.819, 7.843, 24.497], [7.816, 6.366, 20.428], [7.817, 7.844, 24.497], [7.682, 1.155, 16.134], [0.768, 1.031, 20.717], [1.393, 8.819, 17.066], [7.817, 1.344, 22.915], [0.818, 2.593, 24.498], [8.849, 0.872, 17.887], [2.569, 8.992, 24.929], [10.05, 2.495, 17.457], [0.82, 4.065, 23.109], [0.814, 1.343, 22.913], [2.568, 3.743, 24.927], [9.567, 6.548, 24.868], [7.815, 6.594, 22.913], [4.281, 7.568, 19.224], [4.284, 0.98, 20.795], [6.066, 6.55, 24.867], [9.568, 3.739, 24.921], [4.484, 10.273, 19.187], [2.57, 10.43, 23.4], [6.259, 3.349, 19.026], [6.068, 1.302, 24.87], [6.068, 5.18, 23.396], [7.968, 2.249, 19.053], [9.579, 10.465, 21.341], [7.826, 9.606, 20.849], [9.671, 3.766, 18.997], [7.818, 9.317, 23.11], [6.068, 10.43, 23.4], [9.569, 8.988, 24.921], [6.069, 3.742, 24.924], [5.652, 0.771, 16.144], [4.316, 6.592, 22.91], [9.518, 5.428, 16.545], [9.066, 7.983, 20.016], [0.571, 5.177, 19.036], [6.135, 5.371, 21.208], [4.318, 4.065, 23.11], [4.318, 7.842, 24.497], [2.517, 1.889, 19.718], [3.559, 1.282, 15.895], [7.818, 2.595, 24.498], [10.344, 8.622, 18.407], [4.431, 6.225, 20.626], [4.318, 9.315, 23.111], [2.637, 5.509, 21.186], [0.83, 6.264, 20.655], [5.88, 8.72, 18.668], [9.57, 10.43, 23.398], [0.822, 9.316, 23.111], [2.568, 5.18, 23.397], [7.818, 4.066, 23.108], [5.553, 2.38, 17.433], [7.44, 10.105, 18.978], [0.013, 0.079, 18.985], [9.502, 5.488, 21.227], [1.237, 7.926, 19.761], [9.568, 1.298, 24.87], [0.817, 6.591, 22.913], [4.741, 4.918, 18.988], [5.993, 6.078, 13.292], [5.261, 2.625, 20.462], [0.032, 7.985, 15.176], [2.878, 9.37, 18.281], [9.187, 9.508, 17.022], [8.963, 5.687, 12.065], [3.352, 4.359, 14.038], [2.483, 5.066, 15.711], [5.67, 0.146, 14.236], [5.561, 9.483, 16.843], [3.299, 8.059, 14.099], [10.32, 6.627, 16.748], [3.572, 5.025, 17.374], [10.403, 2.739, 20.459], [0.312, 9.882, 14.2], [0.208, 4.03, 15.533], [2.006, 0.232, 15.054], [6.786, 6.132, 16.586], [7.853, 4.772, 19.135], [9.112, 0.364, 14.875], [7.083, 7.133, 18.276], [6.266, 5.073, 14.974], [7.101, 1.971, 13.128], [2.91, 1.89, 17.772]]}, "structure_after_r2SCAN": {"cell_angstrom": [10.5, 10.5, 30.0], "elements": "O O O O Si O O Si O O O Si O O Si O O Si O O O O O O O O O O Si O Si O Si O O Si O Si O O O O Si O Si O O Si O O Si Si Si O O Si O O O O O Si Si O Si Si O Si Si Si O O O O O O O O O O Hf Hf Hf Hf Hf O Hf O O Hf Hf O O O O O O O O Hf O O O Hf Hf O Hf O O Hf Hf O Hf O O Hf O O O O O O Hf O O Hf Hf Hf O O Hf Hf Hf O Hf O O O O O O O O O Hg O Hg Hg O Hg Hg O O O Hg O Hg O O Hg Hg Hg O Hg O O O Hg", "tags": "010000101011000010001100101101100111011101101010101010001111111000110110212121212221211122121222221122121221111222212111122112112111222211111221111111111111111111111111", "positions_angstrom": [[1.927, 1.31, 7.467], [6.952, 10.028, 11.742], [3.949, 4.829, 5.696], [0.362, 1.265, 5.346], [1.901, 1.433, 5.834], [4.692, 8.739, 5.212], [5.543, 6.83, 11.516], [2.369, 4.428, 5.826], [9.697, 2.352, 13.185], [0.579, 6.617, 7.27], [1.286, 8.745, 11.524], [6.078, 7.0, 10.023], [9.398, 4.539, 7.047], [5.057, 4.369, 7.897], [8.849, 8.543, 5.892], [2.846, 0.21, 5.32], [1.237, 0.949, 12.01], [0.757, 1.27, 8.584], [10.086, 7.746, 5.17], [2.122, 8.178, 5.691], [9.375, 9.482, 11.846], [10.168, 7.005, 12.525], [7.41, 8.107, 5.259], [7.438, 3.297, 8.272], [5.497, 3.438, 10.232], [5.612, 6.641, 6.505], [4.918, 7.83, 9.228], [3.226, 9.992, 10.882], [5.364, 5.053, 6.466], [2.802, 4.371, 10.116], [3.967, 3.426, 10.792], [6.166, 9.104, 7.33], [8.04, 3.655, 6.795], [0.929, 3.643, 11.782], [0.297, 5.034, 9.425], [8.697, 8.422, 9.045], [9.86, 1.13, 7.779], [0.776, 2.312, 12.768], [7.971, 3.871, 11.725], [0.772, 2.585, 9.466], [2.357, 2.89, 5.272], [8.51, 9.994, 9.403], [6.213, 0.493, 12.831], [6.804, 4.389, 5.985], [1.244, 3.927, 10.189], [1.598, 4.3, 7.281], [3.46, 1.968, 10.236], [5.981, 8.136, 6.022], [8.621, 1.444, 11.018], [1.528, 5.65, 5.071], [8.343, 2.414, 12.286], [9.491, 1.085, 6.192], [6.222, 4.123, 8.989], [8.904, 10.156, 5.74], [3.611, 9.394, 7.518], [0.962, 7.053, 5.752], [4.137, 3.754, 12.337], [9.939, 7.794, 9.901], [7.424, 7.856, 9.837], [0.961, 0.007, 9.572], [6.666, 5.61, 9.401], [8.331, -0.138, 10.962], [4.299, 0.63, 10.572], [8.875, 8.168, 7.466], [4.966, 9.235, 8.409], [0.256, 5.11, 7.785], [4.975, 1.039, 11.968], [10.29, 8.199, 11.444], [3.306, 9.262, 5.918], [1.647, 10.227, 11.015], [5.201, 0.041, 9.356], [8.444, 2.309, 5.972], [2.972, 5.533, 24.873], [2.9, -0.952, 21.342], [2.967, 0.284, 24.876], [6.808, 6.937, 20.581], [6.469, 7.973, 24.931], [1.564, 2.38, 14.172], [4.716, 0.324, 22.921], [6.41, -1.015, 21.317], [9.97, 4.162, 23.401], [4.72, 1.577, 24.505], [1.221, 6.826, 24.503], [8.224, 5.363, 20.668], [8.218, 6.826, 24.503], [7.998, 0.406, 16.17], [1.138, 0.023, 20.749], [1.708, 7.928, 17.119], [8.219, 0.326, 22.92], [1.22, 1.576, 24.504], [9.228, 0.03, 17.934], [2.97, 7.974, 24.935], [10.449, 1.695, 17.559], [1.221, 3.047, 23.115], [1.216, 0.325, 22.919], [2.97, 2.725, 24.933], [9.968, 5.53, 24.873], [8.217, 5.576, 22.918], [4.648, 6.754, 19.121], [4.666, 0.019, 20.808], [6.468, 5.533, 24.873], [9.97, 2.722, 24.926], [4.84, 9.481, 19.08], [2.972, 9.412, 23.406], [6.611, 2.573, 19.123], [6.469, 0.284, 24.876], [6.469, 4.162, 23.402], [8.306, 1.427, 19.068], [9.946, 9.413, 21.342], [8.18, 8.599, 20.84], [10.02, 2.87, 19.207], [8.219, 8.299, 23.115], [6.47, 9.413, 23.406], [9.97, 7.97, 24.926], [6.47, 2.724, 24.93], [5.947, 0.147, 16.182], [4.717, 5.574, 22.916], [9.713, 4.878, 16.574], [9.319, 6.981, 19.983], [1.025, 4.175, 19.048], [6.5, 4.358, 21.234], [4.719, 3.047, 23.116], [4.719, 6.824, 24.503], [2.852, 0.983, 19.843], [3.82, 0.762, 15.976], [8.22, 1.577, 24.504], [10.604, 7.688, 18.371], [4.928, 5.506, 20.644], [4.72, 8.297, 23.116], [3.111, 4.716, 21.144], [1.284, 5.328, 20.637], [6.234, 7.9, 18.518], [9.971, 9.412, 23.404], [1.223, 8.298, 23.117], [2.97, 4.162, 23.403], [8.219, 3.049, 23.114], [5.896, 1.701, 17.484], [7.851, 9.201, 18.988], [0.332, -0.83, 18.99], [9.969, 4.445, 21.224], [1.498, 6.995, 19.705], [9.97, 0.28, 24.876], [1.218, 5.573, 22.919], [5.158, 4.152, 19.053], [6.067, 5.664, 13.032], [5.614, 1.674, 20.46], [0.479, 7.414, 15.175], [3.215, 8.587, 18.219], [9.598, 8.768, 16.92], [9.101, 5.431, 12.055], [3.45, 4.081, 14.179], [2.658, 4.516, 15.971], [5.799, -0.171, 14.201], [5.858, 8.808, 16.747], [3.409, 7.42, 14.19], [10.51, 6.017, 16.757], [3.884, 4.383, 17.537], [10.708, 1.715, 20.575], [0.68, 9.401, 14.18], [0.507, 3.323, 15.871], [2.285, -0.164, 15.042], [7.008, 5.462, 16.192], [8.238, 3.994, 19.202], [9.437, -0.264, 14.89], [7.376, 6.46, 17.82], [6.497, 4.466, 14.546], [7.181, 1.753, 13.182], [3.219, 1.183, 17.911]]}, "run_times": ["melt and quench of 2 cells with the learned potential PET-MAD, 64 runs (168 atoms): 2,185 to 7,542 s each on 4 vCPUs (AMD EPYC, Intel Xeon).", "r²SCAN relaxation, 117 runs (168 atoms): 182 to 1,627 s each on 16 vCPUs (AMD EPYC, Intel Xeon).", "HSE06 single point, 3 runs (168 atoms): 560 to 1,955 s each on 16 vCPUs (AMD EPYC, Intel Xeon)."]}